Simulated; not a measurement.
{"formula": "KSbTeSe", "space_group": "P3m1", "property": "band gap", "method": {"name": "HSE06, without phonons or spin–orbit coupling, but for the values that name the coupling", "program": "dft", "known_error": "In our tests on 150 semiconductors to which it gave 1 to 4 eV, HSE06 missed the measured gap by 0.3 eV on average, and was up to about 1 eV too narrow in ionic ones."}, "notes": ["HSE06's band edges were sought on its k-mesh, at points where the ground state's bands lie at or near their edges, and where its own levels pointed to a narrower gap. So a place that symmetry doesn't fix is usually taken from those bands, and is only rough.", "The change that spin–orbit coupling makes to the gap is from HSE06 made self-consistent with it.", "In our tests on 16 gaps under 4 eV, HSE06 with the coupling was 0.2 eV narrower than measured on average, and it can be 1 eV narrower in an ionic crystal.", "Coordinates of k are in the reciprocal axes of the conventional cell."], "values": {"band_gap_eV": 1.23, "gap_type": "indirect", "valence_top_at": "near k = (0.14, 0.14, 0)", "conduction_bottom_at": "A", "least_direct_gap_eV": 1.79, "least_direct_gap_at": "near k = (0.19, 0, 0.12)", "band_gap_with_spin_orbit_eV": 1.07, "least_direct_gap_with_spin_orbit_eV": 1.59}, "structure": {"cell": {"a": 4.296, "c": 8.028}, "sites": [["K", "1a", 0, 0, 0], ["Sb", "1a", 0, 0, 0.4657], ["Te", "1b", "1/3", "2/3", 0.688], ["Se", "1c", "2/3", "1/3", 0.2704]], "relaxed_in": "r²SCAN+rVV10", "starting_structure": "a calculated one from the Alexandria database"}, "ground_state": {"method": "r²SCAN+rVV10", "program": "dft", "energy_above_hull_meV_per_atom": 32, "band_gap_eV": 0.98, "band_gap_with_spin_orbit_eV": 0.83, "magnetic_order": "none"}, "run_times": {"this_property": ["HSE06 single point with band energies, 2 runs (4 atoms, bands at 4 k-points): 19 s (36 k-points) and 43 s (196 k-points) on 16 vCPUs (Intel Xeon).", "HSE06+SOC single point with band energies (4 atoms, 36 k-points, bands at 4 k-points): 89 s on 16 vCPUs (Intel Xeon).", "Together these used 40 vCPU-minutes."]}}